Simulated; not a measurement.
{"formula": "GaMoO4", "space_group": "I4_1md", "property": "quasiparticle band gap", "method": {"name": "G₀W₀ from r²SCAN, without phonons or spin–orbit coupling, but for the values that name the coupling", "program": "VASP 6.6.1", "known_error": "We have no test on such magnets, and in our tests on 16 magnetic insulators of 3d metals, G₀W₀ from r²SCAN missed the measured gap, mostly an optical one, by 0.35 eV on average and by 1.1 at worst, and was usually too narrow."}, "notes": ["The d orbitals of Mo are filled as in the ground state, but neither r²SCAN nor G₀W₀ has a U.", "VASP gives the quasiparticle levels, in the ground state's magnetic order, and our own scripts extrapolate them in k-points and basis and interpolate them between k-points.", "Coordinates of k are in the reciprocal axes of the conventional cell.", "The remaining notes are on the crystal's structure and ground state.", "The gap in r²SCAN+U may be too narrow, but a U on Mo or W can also open a gap in a crystal that is really a metal.", "r²SCAN+U can choose the wrong magnetic order, or give one to a crystal that really has none.", "A U can give moments to a compound with one d electron that really has none, as it does the metal SrVO₃, and VO₂, whose ions really pair."], "values": {"band_gap_eV": 1.9, "gap_type": "indirect", "valence_top_at": "zone-boundary point k = (0.5, 0.5, 0.5)", "conduction_bottom_at": "zone-boundary point k = (0.5, 0.5, 0)", "least_direct_gap_eV": 2.1, "least_direct_gap_at": "zone-boundary point k = (0.5, 0, 0.5)", "numerical_error_eV": 0.11, "band_gap_with_spin_orbit_eV": 1.88, "band_gap_in_r²SCAN_eV": 1.03, "quasiparticle_weight_at_valence_top": 0.73, "quasiparticle_weight_at_conduction_bottom": 0.74}, "structure": {"cell": {"a": 6.411, "c": 6.196}, "sites": [["Ga", "4a", 0, 0, 0], ["Mo", "4a", 0, 0, 0.4819], ["O", "8b", 0, 0.1938, 0.2479], ["O", "8b", 0, 0.206, 0.7631]], "relaxed_in": "r²SCAN+U (U = 2.7 eV on Mo)", "starting_structure": "a calculated one from the Alexandria database"}, "ground_state": {"method": "r²SCAN+U", "program": "our DFT code", "energy_above_hull_meV_per_atom": 20, "band_gap_eV": 2.22, "magnetic_order": "antiferromagnetic"}, "notes_on_the_results": {"notes": ["In r²SCAN+U the valence-band top lies elsewhere, at the zone-boundary point k = (0.5, 0.5, 0).", "By their charge within the atoms' spheres, the states at the top are 63% Mo d and 18% O p, and those at the bottom 61% Mo d and 15% O p. In these runs r²SCAN's own gap is 1.03 eV. The electrons' permittivity ε∞, in the RPA on r²SCAN's orbitals, is 7.0 on the finest mesh, and 6.5 on the one before. The quasiparticles' weights Z are 0.73 at the top and 0.74 at the bottom.", "Convergence: meshes of 4 and 8 k-points, with the screening and the empty bands cut off at 100 eV, put the two edge states 1.89 eV apart. Extrapolating the mesh changes that by −0.02 eV, and extrapolating the basis by +0.02 eV. These steps are numerical, and only their sum is G₀W₀'s gap. The basis's effect was found on a coarse mesh, with cutoffs of up to 400 eV, and carried to these states by a fit on their orbitals. The gap's numerical error is about ±0.11 eV, mostly from the basis.", "With spin–orbit coupling and the spins along c, the gap is 1.88 eV. The shifts are those of like states in self-consistent r²SCAN+U, at the edges' k-points and others near them in energy. That run has a U of 4 eV, starts from the collinear filling of the d orbitals, and tries no other."]}, "run_times": {"this_property": ["VASP, G₀W₀@r²SCAN quasiparticle energies with ground states in r²SCAN+U and r²SCAN, 4 runs (12 atoms, spin-polarised): from 3.1 min (3 k-points, 352 bands, 100 eV screening cutoff) to 12 min (3 k-points, 1,264 bands, 260 eV screening cutoff) on 16 vCPUs (AMD EPYC), summing to 24 min.", "VASP, G₀W₀@r²SCAN quasiparticle energies with ground states in r²SCAN+U and r²SCAN (12 atoms, 3 k-points, 2,368 bands, 400 eV screening cutoff, spin-polarised): 35 min on 32 vCPUs (AMD EPYC).", "VASP, r²SCAN+U band energies with and without spin–orbit coupling, including ground states in r²SCAN+U and r²SCAN (12 atoms, 3 k-points, spin-polarised): 6.5 min on 16 vCPUs (AMD EPYC).", "Together these used 27 vCPU-hours."]}}